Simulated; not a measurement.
{"formula": "C15H12Br2N2O3", "space_group": "Cc", "property": "band gap", "method": {"name": "HSE06, without phonons or spin–orbit coupling, but for the values that name the coupling", "program": "dft", "known_error": ""}, "notes": ["Coordinates of k are in the reciprocal axes of the conventional cell."], "values": {"band_gap_eV": 3.18, "gap_type": "indirect", "valence_top_at": "Γ", "conduction_bottom_at": "zone-boundary point k = (0, 1, 0)", "least_direct_gap_eV": 3.27, "least_direct_gap_at": "zone-boundary point k = (0, 1, 0)", "band_gap_with_spin_orbit_eV": 3.18}, "structure": {"cell": {"a": 10.434, "b": 12.882, "c": 10.793, "beta": 94.83}, "sites": [["C", "4a", 0, 0.0243, 0], ["C", "4a", 0.0058, 0.1066, 0.0832], ["C", "4a", 0.0199, 0.2746, 0.2472], ["C", "4a", 0.1499, 0.3526, 0.8026], ["C", "4a", 0.159, 0.2643, 0.7308], ["C", "4a", 0.1933, 0.3483, 0.928], ["C", "4a", 0.2112, 0.1715, 0.7798], ["C", "4a", 0.2455, 0.2587, 0.981], ["C", "4a", 0.2547, 0.1694, 0.9079], ["C", "4a", 0.3034, 0.0744, 0.9658], ["C", "4a", 0.3543, 0.1817, 0.3686], ["C", "4a", 0.3984, 0.3662, 0.3418], ["C", "4a", 0.4019, 0.2815, 0.4232], ["C", "4a", 0.4452, 0.4626, 0.3792], ["C", "4a", 0.4552, 0.297, 0.5466], ["H", "4a", 0.0137, 0.3508, 0.2901], ["H", "4a", 0.0397, 0.0499, 0.531], ["H", "4a", 0.0529, 0.0959, 0.1754], ["H", "4a", 0.1205, 0.2526, 0.2431], ["H", "4a", 0.1064, 0.4226, 0.7625], ["H", "4a", 0.2531, 0.0299, 0.7626], ["H", "4a", 0.2774, 0.2542, 0.079], ["H", "4a", 0.3309, 0.0746, 0.0657], ["H", "4a", 0.3582, 0.3538, 0.2472], ["H", "4a", 0.3728, 0.1059, 0.5396], ["H", "4a", 0.4383, 0.4732, 0.8143], ["H", "4a", 0.4701, 0.2827, 0.8007], ["O", "4a", 0.2174, 0.0884, 0.7067], ["O", "4a", 0.3208, 0.1724, 0.2569], ["O", "4a", 0.4569, 0.2148, 0.6253], ["N", "4a", 0.3088, 0.0072, 0.397], ["N", "4a", 0.349, 0.0981, 0.4467], ["Br", "4a", 0.0904, 0.2657, 0.5631], ["Br", "4a", 0.1716, 0.4679, 0.027]], "relaxed_in": "r²SCAN+rVV10", "starting_structure": "a measured one from the Crystallography Open Database"}, "ground_state": {"method": "r²SCAN+rVV10", "program": "dft", "energy_above_hull_meV_per_atom": 325, "band_gap_eV": 2.46, "magnetic_order": "none"}, "notes_on_the_results": {"notes": ["Spin–orbit coupling doesn't change the gap in r²SCAN on this structure, and so is taken not to change HSE06's.", "The remaining notes are on the crystal's structure and ground state.", "Its volume ends 6% smaller than in the measured structure from which it began. The calculation leaves out thermal and zero-point expansion."]}, "run_times": {"this_property": ["HSE06 single point with band energies (68 atoms, 18 k-points, bands at 4 k-points): 85 s on 32 vCPUs (Intel Xeon).", "r²SCAN single point, 2 runs (68 atoms): 25 s (18 k-points) and 53 s (63 k-points) on 16 vCPUs (Intel Xeon).", "r²SCAN single point with band energies, 2 runs (68 atoms, 18 k-points): 22 s (bands at 12 k-points) and 48 s (bands at 52 k-points) on 16 vCPUs (Intel Xeon).", "r²SCAN+SOC single point with band energies (68 atoms, 18 k-points, with a search for the band edges over many further k-points): 3.4 min on 16 vCPUs (Intel Xeon).", "Together these used 2.3 vCPU-hours.", "Of these, the runs added for a study of the band edges with spin–orbit coupling (methods run: r²SCAN, r²SCAN+SOC) used 94 vCPU-minutes.", "A calculation may also rest on runs that weren't added for it."]}}